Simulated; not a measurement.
{"formula": "NaCa2EuF8", "space_group": "I4/mmm", "property": "magnetic ground state among collinear orders", "method": {"name": "r²SCAN", "program": "dft", "known_error": "On compounds whose moments are Eu's in our tests, it told rightly whether a magnet has a net moment or is an antiferromagnet in 40 of 65, gave a net moment to 25 of the 51 antiferromagnets, and gave moments to all 6 that have no magnetic order. Its competing phases and elements may have used any of our builds. Put on one zero, their energies agreed within 0.13 meV per atom in nine of ten, but about one magnetic run in fifty ended in another state."}, "notes": ["The moments are spins alone, and a site's is that within a sphere whose radius is about 0.4 of its atom's shortest bond.", "r²SCAN puts Eu's filled 4f levels too high, which narrows the gap of a compound of divalent Eu or closes it, and its volume can be 5% too small. It also binds trivalent Eu too weakly, by about 0.6 eV for each Eu atom beyond its usual error, in our test against measurement.", "Beside the open 4f shell of trivalent Ce, Eu or Yb, the gap in r²SCAN usually opens at the 4f levels, and was 4 to 8 times too narrow in our tests on five oxides."], "caution": "Some of these results are doubtful; see the notes after them.", "values": {"magnetic_order": "ferromagnetic", "kind_of_order_is_decided_in_this_method": false, "net_moment_μB_per_formula_unit": 6.0, "magnetisation_T": 0.43, "site_moments_μB": {"Eu": 5.92}, "list_of_orders": [{"order": "spins opposed in all of the Eu–Eu pairs at 5.46 Å and half at 6.68 Å", "energy_meV_per_magnetic_atom": -0.1}, {"order": "spins opposed in half of the Eu–Eu pairs at 5.46 Å and half at 6.68 Å", "energy_meV_per_magnetic_atom": 0.0}, {"order": "parallel spins", "energy_meV_per_magnetic_atom": 0}, {"order": "spins opposed in none of the Eu–Eu pairs at 5.46 Å and all at 6.68 Å", "energy_meV_per_magnetic_atom": 0.0}]}, "structure": {"cell": {"a": 5.459, "c": 10.897}, "sites": [["Na", "2a", 0, 0, 0], ["Ca", "4d", 0, 0.5, 0.25], ["Eu", "2b", 0, 0, 0.5], ["F", "16m", 0.2432, 0.2432, 0.374]], "relaxed_in": "r²SCAN", "starting_structure": "a calculated one, made by putting other elements into a structure from the Materials Project or the Crystallography Open Database and relaxing it with the learned potential PET-OMat"}, "ground_state": {"method": "r²SCAN", "program": "dft", "energy_above_hull_meV_per_atom": 0}, "notes_on_the_results": {"notes": ["By their coarse meshes of k-points, the list's energies can be several meV off.", "The lowest orders that were compared lie within 1 meV per magnetic atom of each other, so in this method the crystal would order only below about 10 K, if at all, unless other pairs of spins couple more strongly.", "Its Eu has a moment of about 6 μB, which marks it as trivalent, or nearly so. The real trivalent ion has no moment in its ground state, since its orbital moment, which is left out here, cancels its spin. r²SCAN also puts its one empty majority-spin 4f level at or just above the Fermi level, which closes any real gap or makes it far too narrow.", "The magnetic order is undecided, since the lowest states are too close to rank with confidence. One of them has opposed spins and no net moment, and the values are for another.", "No state is clearly lower than this one, of those found from four collinear starts. The list's distances and energies, per Eu, are from rougher runs with fewer k-points, on the structure relaxed from parallel spins. With the full k-points, and relaxed only where that promised a gain, the best other state lies 0.1 meV per Eu lower. That is so slight that parallel spins are shown by convention. The gap depends on the order: in r²SCAN and on the same k-points, another state, with opposed spins and no net moment, has a gap that is 0.06 eV wider."]}}